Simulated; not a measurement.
{"formula": "Zr3Ni3Sb4", "space_group": "I-43d", "property": "piezoelectric response", "method": {"name": "r²SCAN, from the Berry phases and stresses of strained cells, the Born charges and the vibrations at Γ, at 0 K", "program": "dft", "known_error": "In our tests of r²SCAN on three crystals like wurtzite, d₃₃ was 2 to 20% from the measured one, and a soft crystal's coefficients, or those whose electrons' and atoms' parts largely cancel, can be much further off."}, "notes": ["The coefficients are the independent ones of one domain, in Voigt's notation, with x along a and y in the plane of a and b. e is for a held strain, and d for a free crystal.", "The values leave out spin–orbit coupling."], "caution": "The crystal's structure or ground state is in some doubt; see the notes after the results.", "structure": {"cell": {"a": 9.093}, "sites": [["Zr", "12a", 0.375, 0, 0.25], ["Ni", "12b", 0.875, 0, 0.25], ["Sb", "16c", 0.0812, 0.0812, 0.0812]], "relaxed_in": "r²SCAN", "starting_structure": "a measured one from the Crystallography Open Database"}, "values": {"largest_longitudinal_e_C_per_m2": 1.31, "largest_longitudinal_d_pC_per_N": 10.1, "largest_shear_d_pC_per_N": 17.5, "size_of_hydrostatic_d_pC_per_N": 0.0, "largest_longitudinal_g_mV_m_per_N": 23.7, "largest_thickness_coupling_k2_percent": 1.9, "largest_shear_thickness_coupling_k2_percent": 4.7, "largest_clamped_film_e31f_C_per_m2": 1.34, "largest_harvesting_figure_GPa": 4.3, "e_C_per_m2": {"e14": -1.14}, "d_pC_per_N": {"d14": -17.5}, "elastic_constants_GPa": {"C11": 230, "C12": 78.2, "C44": 65.0}}, "ground_state": {"method": "r²SCAN", "program": "dft", "energy_above_hull_meV_per_atom": 16, "magnetic_order": "none"}, "notes_on_the_results": {"notes": ["The longitudinal e is largest in size along [111], at −1.31 C/m². Of that, −0.54 comes from the electrons with the atoms held, and −0.77 from the atoms' shifts, to which the vibration at 106 cm⁻¹ (71% Sb, 18% Ni and 11% Zr, by kinetic energy) gives −0.63.", "A plate's most nearly longitudinal thickness vibration has a coupling k² of up to 1.9%, with the plate's normal along [111]. Along it, the static permittivity with the cell held is 45.9, and the stiffness against stretching is 215 GPa. A shear thickness vibration's k² is up to 4.7%, with the normal along [110]. Its motion is along (x, y, z) = (0.00, 0.00, 1.00), with an e of 1.14 C/m² in size and a stiffness at zero field of 65.0 GPa. The static permittivity along that normal is 45.9.", "In a film that its substrate holds in the plane, the transverse coefficient e₃₁,f, which is the charge on its faces for a stretch in the plane, is up to 1.34 C/m² in size, with the film's normal along (x, y, z) = (0.42, 0.42, 0.80). With that normal, e₃₁,f is +1.34 C/m² for a stretch along (x, y, z) = (0.71, −0.71, 0.00), against +0.45 for one across that. Of the +1.34, +0.55 comes from the electrons with the atoms held, and +0.79 from the atoms' shifts, to which the vibration at 106 cm⁻¹ (71% Sb, 18% Ni and 11% Zr, by kinetic energy) gives +0.64. The harvesting figure e₃₁,f²/ε is up to 4.3 GPa, with the normal along (x, y, z) = (0.42, 0.42, 0.80), where the film's relative permittivity is 47.1.", "In size, the largest longitudinal d is 10.1 pC/N, along [111]. The largest voltage coefficient g of a plate with electrodes on its faces, which is d over the free crystal's permittivity, both along its normal, is 23.7 mV m/N, along [111]. The largest shear coefficient of any cut is 17.5 pC/N in size, with the field along [001], and the shear in the plane normal to the field. The crystal isn't polar, so an equal pressure on all sides gives no polarisation.", "The remaining notes are on the crystal's structure and ground state.", "Without spin–orbit coupling, a narrow gap in r²SCAN of a compound of Sb, Te, Hg or Tl can be too wide as well as too narrow."]}, "run_times": {"this_property": ["r²SCAN DFPT Γ-point phonons, permittivity and Born charges with their ground state (20 atoms, 5×5×5 k-mesh, further k-points of its own for the field's response): 15 min on 4 vCPUs (Intel Xeon Platinum 8259CL).", "r²SCAN single point with Berry-phase polarisation, 3 runs (20 atoms, 6×6×6 k-mesh): 1.7 to 4.4 min each on 16 vCPUs (AMD EPYC), summing to 9.0 min.", "Together these used 3.4 vCPU-hours."]}}